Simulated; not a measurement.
{"formula": "Ge4TeSe3", "space_group": "R3m", "property": "point defect", "of": {"defect": "Ge vacancy", "site": ["Ge", "9b", 0.1599, 0.8401, 0.3338]}, "method": {"name": "r²SCAN+rVV10 supercell at one k-point, searched from several starting structures in PBEsol, corrected for its size, and set against HSE06's band edges, with the energies of the states that are stable or nearly so from a larger supercell of 96 atoms", "program": "VASP 6.6.1, with our DFT code for the band edges and the permittivity, and pydefect 0.10.1 for the correction", "known_error": "This sort of defect wasn't checked systematically, but donors' levels deeper than 0.1 eV were 0.4 eV from measured ones on average, and anion vacancies' 0.6 eV; formation energies were 0.5 eV off for Schottky and Frenkel pairs, nearly all in halides, and a like calculation of neutral oxygen vacancies was 0.8 eV off; those tests had no larger supercell."}, "notes": ["Only the nearest neighbours are listed, so longer bonds may be left out. An element's sites are numbered in the order in which the structure lists them.", "The remaining notes are on the crystal's structure and ground state.", "The ground state's two gaps alone don't show whether spin–orbit coupling has inverted the bands.", "With spin–orbit coupling a gap in r²SCAN+rVV10 is usually too narrow, unless the bands are inverted, so it needn't be nearer the real one than the gap without."], "caution": "Some of these results are doubtful; see the notes after them.", "values": {"host_band_gap_eV": 0.36, "stable_charges": [0, -1, -2], "transition_levels": [{"charges": "0/-1", "above_valence_band_eV": 0.0, "below_conduction_band_eV": 0.36, "kind": "shallow acceptor"}, {"charges": "-1/-2", "above_valence_band_eV": 0.01, "below_conduction_band_eV": 0.35, "kind": "shallow acceptor"}], "formation_energy_with_fermi_level_at_valence_band_top_eV": {"0": -0.17, "-1": -0.17, "-2": -0.16}, "formation_energy_with_fermi_level_in_mid_gap_eV": -0.53, "growth_for_these_energies": {"favours_the_defect": "most", "chemical_potentials_from_elements_at_0_K_eV": {"Ge": -0.07}, "in_equilibrium_with": ["the phases into which the crystal would decompose, in its place", "solid GeSe from Alexandria", "solid GeSe₂ from the Materials Project"]}, "opposite_growth": {"chemical_potentials_from_elements_at_0_K_eV": {"Ge": 0.0}, "in_equilibrium_with": ["the phases into which the crystal would decompose, in its place", "elemental Ge"], "adds_to_formation_energy_eV": 0.07}}, "structure": {"cell": {"a": 7.955, "c": 10.702}, "sites": [["Ge", "3a", 0, 0, 0], ["Ge", "9b", 0.1599, 0.8401, 0.3338], ["Te", "3a", 0, 0, 0.5296], ["Se", "9b", 0.1672, 0.8328, 0.8763]], "relaxed_in": "r²SCAN+rVV10", "starting_structure": "an ordered model of a disordered alloy, made by putting other elements into a structure from the Materials Project or the Crystallography Open Database and relaxing it with the learned potential PET-OMat"}, "ground_state": {"method": "r²SCAN+rVV10", "program": "our DFT code", "energy_above_hull_meV_per_atom": 65, "magnetic_order": "none"}, "notes_on_the_results": {"notes": ["Its formation energy is below zero at every Fermi level, so either the crystal takes up this defect in bulk, or a competing phase that would limit it isn't listed.", "Charges from +2 to −2 were calculated, in a supercell of 48 atoms whose images lie 9.9 Å apart. There, at one mean-value k-point, away from Γ, VASP relaxed 37 defect structures with PBEsol, and then, with r²SCAN+rVV10, the best at each charge that the defect held. A relaxation stops, often at its first step in the second functional, once it is predicted to gain under 4 meV more in the first or 8 meV in the second, and that gain is counted. One that runs out of steps may have up to 50 meV left. The size correction (after Kumagai and Oba) uses a static permittivity of 30 to 68 by axis, from our DFT code's perturbation theory with r²SCAN. That functional gives this crystal a direct gap of only 0.25 eV, so the permittivity is a rough one, from a coarse k-mesh that avoids the points of high symmetry. Each of two sites of Ge had its own search through the charges. The numbers here are for the site Ge2, on which the defect costs least in r²SCAN+rVV10, to within 0.1 eV, in mid-gap.", "Aligned by the mean electrostatic potential, HSE06's valence-band top lies 0.03 eV below r²SCAN+rVV10's, and its conduction-band bottom 0.11 eV above r²SCAN+rVV10's, whose gap is 0.22 eV with the supercell's settings. These values leave out spin–orbit coupling, which narrows the ground state's gap by 0.11 eV. Unless it is said below, a deep level stays put while those edges move, so its depth changes by that edge's shift.", "With r²SCAN+rVV10, VASP also relaxed the states that are stable or nearly so in a larger supercell, of 96 atoms whose images lie 14.1 Å apart, and corrected them likewise. That changed their energies by +0.35 eV at 0 and +0.38 eV at −2. The results include those changes, while the structures and any other state's energy are the first cell's. Counting from the valence-band top, the first cell alone gave (0/−1) shallow, under 0.01 eV from the valence-band top by a hydrogen-like model; (−1/−2) shallow, about 0.012 eV from the valence-band top by a hydrogen-like model. A still larger cell might move the formation energy by up to as much again, either way.", "The level (0/−1) is shallow: no deeper state of its hole was found by a search that began in PBEsol, and a hydrogen-like model with a calculated band mass of 0.56 free-electron masses binds it by under 0.01 eV. The level (−1/−2) is shallow: no deeper state of its hole was found by a search that began in PBEsol, and a hydrogen-like model with a calculated band mass of 0.56 free-electron masses binds it by roughly 0.012 eV.", "At a charge of −2, its 2 nearest Se (at first 2.61 Å away) move about 0.3 Å outwards, and its 2 nearest Te (at first 2.81 to 3.04 Å away) move about 0.1 Å inwards.", "At a charge of 0 it or the atoms near it can rearrange, but the best such structure that was found misses being stable by 0.34 eV where it comes nearest: one Te atom nearby moves 1.0 Å, and then has 2 Ge at 2.60 to 2.75 Å, while one other Te atom moves 0.6 Å towards the site.", "These energies put the crystal 65 meV per atom above its competing phases of other formulas, so it is taken as level with them, which narrows the chemical potentials' range or fixes them.", "At a charge of +2 at least one starting structure didn't settle, or rearranged the whole cell, and is left out. At a charge of 0 or above, the vacancy's holes can bond the anions around it in many ways. So further starting structures brought those anions together, or moved one towards the empty site. The most promising new structures, if any, were also relaxed in r²SCAN+rVV10, and count where it finds them clearly lower. A still lower one isn't ruled out.", "The levels on the other site are only for information, and are from r²SCAN+rVV10's energies in the first supercell, counted from HSE06's valence-band top. On Ge1 it costs 0.16 eV more in mid-gap, and has (0/−1) shallow, under 0.01 eV from the valence-band top by a hydrogen-like model; (−1/−2) shallow, about 0.012 eV from the valence-band top by a hydrogen-like model.", "No growth is in equilibrium with so unstable a crystal. Its own atoms' chemical potentials are on average 0.07 eV higher than those that are used, and one element's may be many times that, which would shift the formation energies, but not the levels.", "The remaining notes are on the crystal's structure and ground state.", "In r²SCAN+rVV10, a gap as narrow as this crystal's is often half the real one, or less."]}, "run_times": {"this_property": ["Our DFT code, r²SCAN single point, 2 runs (8 atoms): 5 s (54 k-points) and 8 s (200 k-points) on 4 vCPUs (AMD EPYC).", "Our DFT code, r²SCAN single point with band energies, 5 runs (8 atoms): from 7 s (112 k-points, bands at 27 k-points) to 14 s (112 k-points, bands at 101 k-points) on 4 vCPUs (AMD EPYC), summing to 44 s.", "Our DFT code, HSE06 single point with band energies, 3 runs (8 atoms, 108 k-points, bands at 3 k-points): 64 to 75 s each on 16 vCPUs (AMD EPYC), summing to 3.5 min.", "Our DFT code, r²SCAN DFPT permittivity and Born charges with their ground state (8 atoms, 50 k-points): 2.8 min on 4 vCPUs (AMD EPYC).", "Our DFT code, r²SCAN DFPT Γ-point phonons with their ground state (8 atoms, 50 k-points): 23 s on 16 vCPUs (AMD EPYC).", "pydefect, finite-size charge corrections, 21 runs: 2 to 3 s each on 4 vCPUs, summing to 44 s.", "Its runs, timed or not, include those on the perfect crystal, and any on an element, but not those behind its hull of competing phases."]}}